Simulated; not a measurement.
{"material": "amorphous Nb₀.₇Mg₀.₃O₂.₀₅ on monolayer MoS₂", "family": "amorphous insulators on monolayer channels", "design": {"channel": "MoS2", "host": "Nb", "guest": "Mg", "share": 0.3, "nitrogen": 0}, "what": "one periodic stack of amorphous Nb₀.₇Mg₀.₃O₂.₀₅ and monolayer MoS₂, with two interfaces", "formula": "Mg11Mo12Nb26H8O80S24", "method": "A stack is periodic, with one perfect trigonal prismatic sheet of 12 formula units between the two faces of a film of the insulator. The film was melted and quenched alone by the learned potential PET-MAD, with every mass set to 25 u, and four hydrogens on each face, which extra anions balance (two H₂O in an oxide). Restraints kept it within 21 Å, the anions apart, and each hydrogen on an anion near its face. That potential, with D3's dispersion, laid the sheet on the film and set the stack's height. Then r²SCAN+rVV10 relaxed its atoms for up to about eight steps at Γ, and r²SCAN at one other k-point lined up the sheet and the film's middle by the potentials at their atoms. The insulator's edges are medians over 6 cells of the glass alone, which PET-MAD quenched and r²SCAN relaxed. They are from PBE0 with 1/ε∞ of exact exchange, in one snapshot of PET-MAD's zero-point and 300 K vibrations. The sheet is cut from the 2H crystal, as r²SCAN+rVV10 relaxes that. Its edges are the free sheet's in HSE06, each moved as spin–orbit coupling moves r²SCAN's. The code is our DFT code, but for the crystal, the spin–orbit shifts and the glass's ε∞, which are VASP's.", "check_against_measurements": {"summary": "This method failed its check, against 20 barriers for holes by photoemission on MoS₂ and WS₂ of one or more layers. A change of insulator was 1.31 eV off (root mean square), where 0.5 was allowed and predicting no change gives 1.28. The values were 1.0 eV off, and the worst, one each of TiO₂ and ZnO, 2.5 eV. Three changes of channel on silica were 0.95 eV off, against 0.57. Six conduction edges by internal photoemission were from 0.4 eV too low to 1.4 eV too high. These figures are from before hydrogen was tethered to the anions in the melt. The channel's gap, which the barrier for electrons subtracts, is unchecked, as are the density, the permittivity and the bonds.", "properties": {}}, "caveats": ["The barriers rest on the dipoles of the film's faces, which the potential and the assumed amount of hydrogen set, and the standard errors leave that out. The potential feels no long-range field, and nothing keeps a film unpolarised. So a stack's barriers are for the film's middle, between faces whose own can differ by 2 eV. An insulator that is grown on a sheet may meet it quite differently, and its screening of the sheet's gap isn't included.", "A stack has a gap if r²SCAN gives it over 0.3 eV at its one k-point. The others are averaged in, and the mean is unsound if they are the majority.", "By our own rule, a cell is partly crystallised if its cations' strongest Bragg peak is over half a perfect crystal's. Glassy ones have 0.15 to 0.4 of it, and some lie between.", "The hybrid's gaps of these glasses can miss those of real films by about 2 eV either way. Silica's is 9.9 eV against a measured 8.9 (Afanas'ev and Stesmans, 2000).", "The quick quench leaves defects in some films, such as molecules of water, or silicon with under four anions."], "this_stack": {"electron_barrier_ev": 1.102, "hole_barrier_ev": 2.354, "r2scan_gap_at_one_k_point_ev": 2.134}, "mean_of_all_stacks": {"electron_barrier_ev": 1.201, "hole_barrier_ev": 2.256, "percent_with_a_gap": 100.0}, "partly_crystallised": false, "strongest_bragg_peak_of_the_cations": 0.241, "closest_pair_across_without_hydrogen": {"atoms": "S–O", "angstrom": 2.8}, "hydrogens_on_no_anion": 0, "oxygens_with_two_or_more_hydrogens": 2, "quench_ps": 14.7, "structure_from_learned_potential": {"lattice_angstrom": [[11.0, 0.0, 0.0], [-5.5, 9.526, 0.0], [0.0, 0.0, 24.858]], "sites_fractional": [["Mo", 0.1838, 0.6745, 0.0625], ["S", 0.8505, 0.3417, 0.9991], ["S", 0.8507, 0.3425, 0.1239], ["Mo", 0.3514, 0.009, 0.0628], ["S", 0.0173, 0.6743, 0.9996], ["S", 0.016, 0.6741, 0.1247], ["Mo", 0.1848, 0.1746, 0.0613], ["S", 0.8495, 0.8392, 0.9996], ["S", 0.8502, 0.8408, 0.1245], ["Mo", 0.3501, 0.5068, 0.0621], ["S", 0.0172, 0.1739, 0.9991], ["S", 0.0183, 0.1745, 0.1231], ["Mo", 0.5183, 0.8415, 0.0631], ["S", 0.1842, 0.5084, 0.9996], ["S", 0.1831, 0.5068, 0.1246], ["Mo", 0.5174, 0.3418, 0.0616], ["S", 0.1843, 0.007, 0.9994], ["S", 0.1833, 0.0085, 0.1244], ["Mo", 0.6837, 0.6736, 0.0622], ["S", 0.3506, 0.3415, 0.9991], ["S", 0.3506, 0.3405, 0.1241], ["Mo", 0.8504, 0.0066, 0.0616], ["S", 0.5171, 0.6748, 0.0], ["S", 0.517, 0.6732, 0.125], ["Mo", 0.6843, 0.1749, 0.0618], ["S", 0.3537, 0.8437, 0.0016], ["S", 0.3507, 0.8418, 0.1255], ["Mo", 0.8499, 0.5081, 0.0617], ["S", 0.5172, 0.1743, 0.9995], ["S", 0.5186, 0.1767, 0.1245], ["Mo", 0.0165, 0.8403, 0.062], ["S", 0.6839, 0.5085, 0.9992], ["S", 0.6836, 0.5075, 0.1243], ["Mo", 0.0172, 0.3413, 0.0615], ["S", 0.6837, 0.0071, 0.9996], ["S", 0.6853, 0.0092, 0.1247], ["O", 0.9783, 0.674, 0.3548], ["O", 0.0746, 0.6888, 0.5171], ["O", 0.9594, 0.1821, 0.8061], ["O", 0.2165, 0.4427, 0.3922], ["O", 0.883, 0.1951, 0.2344], ["Mg", 0.5687, 0.3314, 0.785], ["Mg", 0.2093, 0.11, 0.4601], ["O", 0.6771, 0.721, 0.8128], ["Nb", 0.0199, 0.8244, 0.5057], ["Nb", 0.7068, 0.6304, 0.7531], ["O", 0.1723, 0.1185, 0.8541], ["O", 0.179, 0.0042, 0.5353], ["Nb", 0.5042, 0.4081, 0.3835], ["O", 0.1264, 0.9806, 0.639], ["Nb", 0.4249, 0.4078, 0.5922], ["O", 0.4533, 0.9899, 0.5679], ["O", 0.8441, 0.1179, 0.4237], ["Nb", 0.4073, 0.0149, 0.747], ["O", 0.6468, 0.7553, 0.5038], ["O", 0.2229, 0.766, 0.6132], ["O", 0.8656, 0.4415, 0.4207], ["O", 0.4058, 0.4268, 0.3258], ["O", 0.7557, 0.9799, 0.3067], ["O", 0.8773, 0.2244, 0.7086], ["Nb", 0.1478, 0.6734, 0.6824], ["O", 0.7115, 0.0273, 0.514], ["Nb", 0.7862, 0.1497, 0.7702], ["O", 0.9016, 0.7652, 0.4447], ["O", 0.6102, 0.3294, 0.3609], ["Nb", 0.9161, 0.0546, 0.3673], ["O", 0.9679, 0.6644, 0.6455], ["Nb", 0.3266, 0.5535, 0.3338], ["O", 0.325, 0.7199, 0.3659], ["Nb", 0.1314, 0.1935, 0.7948], ["O", 0.261, 0.3705, 0.7809], ["O", 0.613, 0.2118, 0.7338], ["O", 0.483, 0.5699, 0.4194], ["O", 0.9179, 0.7872, 0.748], ["O", 0.3676, 0.6935, 0.5536], ["Mg", 0.5647, 0.6906, 0.648], ["O", 0.661, 0.4931, 0.4553], ["O", 0.8146, 0.3086, 0.8111], ["O", 0.4066, 0.7275, 0.8223], ["Nb", 0.6796, 0.6922, 0.4428], ["O", 0.5193, 0.0192, 0.3735], ["O", 0.5159, 0.697, 0.2976], ["Nb", 0.3538, 0.8841, 0.3982], ["O", 0.4188, 0.052, 0.6704], ["O", 0.2481, 0.595, 0.7016], ["O", 0.1185, 0.5231, 0.8189], ["O", 0.2388, 0.8351, 0.7252], ["O", 0.6125, 0.5738, 0.5907], ["Mg", 0.2903, 0.9738, 0.6073], ["O", 0.3919, 0.4962, 0.6482], ["O", 0.7803, 0.4645, 0.5572], ["O", 0.7922, 0.9541, 0.7373], ["O", 0.186, 0.9033, 0.4396], ["O", 0.931, 0.8923, 0.3258], ["O", 0.722, 0.2085, 0.62], ["O", 0.7448, 0.7016, 0.675], ["O", 0.8673, 0.4173, 0.3029], ["Nb", 0.7498, 0.3888, 0.4858], ["O", 0.9837, 0.5309, 0.7248], ["Nb", 0.0598, 0.8643, 0.3705], ["O", 0.5198, 0.2593, 0.8589], ["O", 0.4845, 0.2749, 0.6055], ["O", 0.611, 0.8505, 0.6018], ["O", 0.71, 0.4349, 0.6678], ["Mg", 0.7156, 0.7719, 0.322], ["Nb", 0.5775, 0.816, 0.7897], ["O", 0.2279, 0.2485, 0.5956], ["Nb", 0.2644, 0.4184, 0.4637], ["O", 0.5351, 0.7086, 0.7263], ["O", 0.7617, 0.5154, 0.79], ["Nb", 0.5983, 0.2352, 0.6558], ["O", 0.6137, 0.2141, 0.4749], ["O", 0.3695, 0.1494, 0.7718], ["Nb", 0.8118, 0.4877, 0.3564], ["O", 0.5333, 0.4692, 0.7433], ["Mg", 0.9251, 0.2912, 0.6331], ["O", 0.3917, 0.4435, 0.5206], ["Mg", 0.9973, 0.3518, 0.2871], ["Mg", 0.7741, 0.8544, 0.5652], ["Mg", 0.3641, 0.5082, 0.7268], ["O", 0.7254, 0.8415, 0.3974], ["Nb", 0.7937, 0.5849, 0.6177], ["Nb", 0.9249, 0.9252, 0.7037], ["Mg", 0.6388, 0.0611, 0.4403], ["O", 0.2327, 0.9196, 0.3414], ["O", 0.4467, 0.8844, 0.4643], ["O", 0.1774, 0.5066, 0.4954], ["Nb", 0.1717, 0.6149, 0.5577], ["O", 0.7113, 0.9869, 0.8344], ["O", 0.1956, 0.5002, 0.2833], ["O", 0.9484, 0.9867, 0.5209], ["O", 0.3563, 0.2858, 0.4287], ["O", 0.8846, 0.7486, 0.5593], ["O", 0.9718, 0.1917, 0.5782], ["O", 0.0714, 0.4873, 0.6107], ["O", 0.8933, 0.9631, 0.629], ["O", 0.0864, 0.0875, 0.7299], ["O", 0.8875, 0.3169, 0.5054], ["O", 0.6979, 0.5921, 0.3549], ["O", 0.3282, 0.9271, 0.8231], ["O", 0.031, 0.6896, 0.8294], ["Mg", 0.3353, 0.099, 0.8519], ["Nb", 0.9092, 0.1634, 0.5063], ["Nb", 0.5205, 0.8841, 0.5444], ["O", 0.2241, 0.7171, 0.9115], ["O", 0.1175, 0.2371, 0.4795], ["Nb", 0.0746, 0.0695, 0.5886], ["O", 0.061, 0.0371, 0.4043], ["O", 0.0121, 0.2127, 0.3307], ["O", 0.8986, 0.9301, 0.8792], ["O", 0.5687, 0.9817, 0.759], ["Nb", 0.223, 0.7244, 0.8426], ["Nb", 0.9474, 0.5077, 0.7964], ["H", 0.509, 0.7741, 0.2825], ["H", 0.9219, 0.1754, 0.2028], ["H", 0.8355, 0.1074, 0.2558], ["H", 0.6795, 0.994, 0.3183], ["H", 0.5816, 0.2978, 0.889], ["H", 0.7882, 0.9805, 0.8528], ["H", 0.0001, 0.9908, 0.875], ["H", 0.8749, 0.8435, 0.8611]]}, "structure_after_r2scan": {"lattice_angstrom": [[11.0, 0.0, 0.0], [-5.5, 9.526, 0.0], [0.0, 0.0, 24.858]], "sites_fractional": [["Mo", 0.2155, 0.6877, 0.0659], ["S", 0.882, 0.3546, 0.0028], ["S", 0.8826, 0.355, 0.1282], ["Mo", 0.3828, 0.021, 0.0663], ["S", 0.0481, 0.6875, 0.0035], ["S", 0.0487, 0.6874, 0.129], ["Mo", 0.2161, 0.1873, 0.0655], ["S", 0.8819, 0.8529, 0.0035], ["S", 0.8818, 0.8541, 0.129], ["Mo", 0.3817, 0.5204, 0.0657], ["S", 0.0487, 0.187, 0.0027], ["S", 0.0492, 0.1876, 0.1278], ["Mo", 0.549, 0.8539, 0.0661], ["S", 0.2157, 0.5217, 0.0028], ["S", 0.2151, 0.5205, 0.1285], ["Mo", 0.5487, 0.3541, 0.0659], ["S", 0.216, 0.02, 0.0029], ["S", 0.2158, 0.0211, 0.1287], ["Mo", 0.7152, 0.6872, 0.0661], ["S", 0.3823, 0.354, 0.0027], ["S", 0.3819, 0.3539, 0.1285], ["Mo", 0.8817, 0.02, 0.0656], ["S", 0.5489, 0.6875, 0.0031], ["S", 0.5481, 0.6866, 0.1288], ["Mo", 0.7158, 0.1874, 0.0658], ["S", 0.3836, 0.8551, 0.0039], ["S", 0.3823, 0.8539, 0.1291], ["Mo", 0.882, 0.5212, 0.066], ["S", 0.5489, 0.1873, 0.0031], ["S", 0.5497, 0.1879, 0.1288], ["Mo", 0.0486, 0.8539, 0.0662], ["S", 0.7154, 0.521, 0.003], ["S", 0.7152, 0.5205, 0.1289], ["Mo", 0.049, 0.3547, 0.0654], ["S", 0.7152, 0.0202, 0.0028], ["S", 0.7149, 0.0201, 0.1284], ["O", 0.9688, 0.6691, 0.3556], ["O", 0.0643, 0.6831, 0.5158], ["O", 0.9505, 0.1772, 0.8045], ["O", 0.2082, 0.4394, 0.39], ["O", 0.8775, 0.1895, 0.2337], ["Mg", 0.559, 0.3304, 0.7847], ["Mg", 0.2001, 0.1068, 0.4585], ["O", 0.6687, 0.7201, 0.8119], ["Nb", 0.011, 0.819, 0.5044], ["Nb", 0.7027, 0.6291, 0.7537], ["O", 0.1604, 0.1122, 0.8523], ["O", 0.169, 0.9996, 0.5328], ["Nb", 0.4947, 0.4031, 0.3811], ["O", 0.118, 0.9764, 0.6366], ["Nb", 0.4159, 0.4064, 0.5907], ["O", 0.4421, 0.9826, 0.5665], ["O", 0.8334, 0.1118, 0.4225], ["Nb", 0.3983, 0.015, 0.7463], ["O", 0.6384, 0.7517, 0.5013], ["O", 0.2101, 0.7596, 0.6122], ["O", 0.855, 0.4327, 0.4187], ["O", 0.3957, 0.4209, 0.3235], ["O", 0.7467, 0.9754, 0.3051], ["O", 0.8637, 0.2194, 0.7079], ["Nb", 0.1375, 0.6698, 0.6828], ["O", 0.702, 0.0244, 0.5125], ["Nb", 0.7778, 0.1472, 0.7706], ["O", 0.8925, 0.7612, 0.4434], ["O", 0.5997, 0.3234, 0.3589], ["Nb", 0.906, 0.0492, 0.3661], ["O", 0.9589, 0.6619, 0.6452], ["Nb", 0.3182, 0.5493, 0.3312], ["O", 0.3193, 0.7161, 0.3638], ["Nb", 0.123, 0.1887, 0.7928], ["O", 0.2533, 0.366, 0.7797], ["O", 0.6002, 0.2105, 0.7331], ["O", 0.4736, 0.5646, 0.4172], ["O", 0.9109, 0.7841, 0.7478], ["O", 0.3569, 0.6877, 0.5537], ["Mg", 0.5574, 0.6878, 0.6469], ["O", 0.6539, 0.4885, 0.4525], ["O", 0.805, 0.3057, 0.8106], ["O", 0.3974, 0.7249, 0.8201], ["Nb", 0.6704, 0.6867, 0.4406], ["O", 0.5097, 0.0153, 0.3729], ["O", 0.5086, 0.6917, 0.2956], ["Nb", 0.344, 0.8788, 0.3966], ["O", 0.408, 0.05, 0.669], ["O", 0.2382, 0.5914, 0.7009], ["O", 0.1108, 0.5206, 0.8201], ["O", 0.2306, 0.8337, 0.7242], ["O", 0.6051, 0.5733, 0.5902], ["Mg", 0.2805, 0.967, 0.6061], ["O", 0.3822, 0.4923, 0.6471], ["O", 0.7723, 0.4625, 0.5558], ["O", 0.7808, 0.9464, 0.7363], ["O", 0.1772, 0.8984, 0.4381], ["O", 0.9226, 0.8878, 0.3241], ["O", 0.709, 0.2017, 0.6189], ["O", 0.7384, 0.7007, 0.6744], ["O", 0.8591, 0.4158, 0.3009], ["Nb", 0.7421, 0.3848, 0.485], ["O", 0.9748, 0.5297, 0.7259], ["Nb", 0.0505, 0.8597, 0.369], ["O", 0.5102, 0.2567, 0.8585], ["O", 0.4764, 0.2748, 0.6045], ["O", 0.6028, 0.8464, 0.5997], ["O", 0.7026, 0.4318, 0.6668], ["Mg", 0.7077, 0.7662, 0.3193], ["Nb", 0.5681, 0.8136, 0.7875], ["O", 0.2196, 0.2452, 0.5928], ["Nb", 0.2562, 0.4164, 0.4619], ["O", 0.5239, 0.7085, 0.7241], ["O", 0.7541, 0.5135, 0.7913], ["Nb", 0.5878, 0.2312, 0.6549], ["O", 0.604, 0.2105, 0.4751], ["O", 0.3582, 0.1482, 0.7708], ["Nb", 0.8017, 0.4819, 0.3551], ["O", 0.528, 0.4701, 0.7422], ["Mg", 0.912, 0.2837, 0.6324], ["O", 0.3847, 0.4433, 0.5186], ["Mg", 0.9887, 0.3483, 0.2856], ["Mg", 0.7647, 0.8493, 0.5635], ["Mg", 0.356, 0.5064, 0.7261], ["O", 0.7168, 0.8361, 0.395], ["Nb", 0.7845, 0.5809, 0.617], ["Nb", 0.9133, 0.9191, 0.7022], ["Mg", 0.6286, 0.0581, 0.4396], ["O", 0.2241, 0.9149, 0.3399], ["O", 0.4369, 0.8783, 0.4631], ["O", 0.1709, 0.5057, 0.4936], ["Nb", 0.1608, 0.609, 0.5577], ["O", 0.7014, 0.9843, 0.8333], ["O", 0.1874, 0.496, 0.2808], ["O", 0.9382, 0.9835, 0.5194], ["O", 0.3465, 0.2826, 0.4268], ["O", 0.8771, 0.7461, 0.5584], ["O", 0.9615, 0.1869, 0.577], ["O", 0.0604, 0.479, 0.6096], ["O", 0.884, 0.9597, 0.6276], ["O", 0.0741, 0.0847, 0.7271], ["O", 0.8791, 0.3138, 0.5037], ["O", 0.6883, 0.587, 0.3534], ["O", 0.3215, 0.9269, 0.8216], ["O", 0.024, 0.6885, 0.8299], ["Mg", 0.3259, 0.0966, 0.8517], ["Nb", 0.9005, 0.1594, 0.5048], ["Nb", 0.5105, 0.8784, 0.5425], ["O", 0.2258, 0.7261, 0.9117], ["O", 0.1086, 0.2346, 0.4782], ["Nb", 0.0654, 0.0658, 0.5871], ["O", 0.0509, 0.0318, 0.4031], ["O", 0.0019, 0.2089, 0.3305], ["O", 0.8847, 0.9269, 0.8804], ["O", 0.5596, 0.9814, 0.7581], ["Nb", 0.217, 0.7252, 0.8431], ["Nb", 0.9411, 0.5059, 0.7978], ["H", 0.5015, 0.7659, 0.2778], ["H", 0.9265, 0.1688, 0.206], ["H", 0.8255, 0.1023, 0.2555], ["H", 0.6683, 0.986, 0.3168], ["H", 0.5735, 0.2922, 0.8883], ["H", 0.7772, 0.9764, 0.8521], ["H", 0.986, 0.9874, 0.8755], ["H", 0.8601, 0.8395, 0.8626]]}, "definitions": "The barrier for holes is the channel's valence edge less the insulator's, and that for electrons is the insulator's conduction edge less the channel's. By our own rule, the glass's valence edge passes over one filled level for every 20 anions, which in oxides usually puts it 0.2 to 0.7 eV under the highest, and with nitrogen can put it further. Its conduction edge passes over up to as many empty levels that are spread over fewer than ten atoms.", "run_times": ["r²SCAN and HSE06 on the channel in our DFT code, 2 runs (3 to 12 atoms): 8 to 30 s each on 16 vCPUs (AMD EPYC, Intel Xeon).", "melt, quench and vibrations of the glass with PET-MAD, 6 runs (104 atoms): 2,151 to 2,569 s each on 4 vCPUs (AMD EPYC).", "r²SCAN relaxation of the glass in our DFT code, 6 runs (104 atoms): 253 to 961 s each on 16 vCPUs (AMD EPYC, Intel Xeon).", "levels of the glass in our DFT code, once with HSE06 and twice with dielectric-dependent PBE0, 6 runs (104 atoms): 271 to 392 s each on 16 vCPUs (AMD EPYC).", "melt and quench of the film with PET-MAD, 16 runs (125 atoms): 2,096 to 6,480 s each on 4 vCPUs (AMD EPYC).", "relaxation of the sheet on the film with PET-MAD and D3, 16 runs (161 atoms): 483 to 1,402 s each on 4 vCPUs (AMD EPYC).", "r²SCAN+rVV10 relaxation of the stack in our DFT code, 16 runs (161 atoms): 61 to 208 s each on 16 vCPUs (AMD EPYC, Intel Xeon)."]}